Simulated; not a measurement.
{"formula": "Mg5Pt", "space_group": "P-62m", "property": "orbital make-up of the electronic states", "method": {"name": "r²SCAN, with Löwdin's projections of the states", "program": "our DFT code", "known_error": "In our tests on 61 crystals, our DFT code and VASP agreed within 0.05 eV on a centre and 1 point on a share nine times in ten, but another choice of orbitals often changes a share by 10 to 60% of itself, and typically moves a centre by 0.1 eV, or by 0.3 for an early metal's d and 0.7 for a metal's p."}, "notes": ["Our DFT code projects the states on free atoms' orbitals, made orthogonal by Löwdin's method, and our own script averages over energy, so counts and shares are approximate.", "A shell's centre is the mean energy of the middle 80% of its filled states, over all its element's atoms, and its marks are the means around their 10% and 90% points. Its count includes its share of the bonds, so a formally empty shell has one too.", "Energies are from the Fermi level, and states are counted down to −12 eV. A shell may have gaps between its marks, so its centre is a mean and needn't be a level. Weight in a distant band can pull a mark far out, and the centre too.", "Densities of states are of both spins, and are converged to about 5%, except beside narrow peaks and in dips. Those at the Fermi level are averaged over about 0.1 eV, so beside a steep edge they take in its tail.", "These states are calculated without spin–orbit coupling, which would split Pt 5d."], "caution": "Some of these results are doubtful; see the notes after them.", "values": {"filled_shells": {"Pt 5d": {"electrons_per_atom": 9.5, "centre_eV": -3.16, "lower_mark_eV": -4.0, "upper_mark_eV": -2.0}}, "states_at_the_fermi_level_per_eV_per_atom": 0.37, "mean_states_per_eV_per_atom_in_ranges_from_the_fermi_level": {"−1.5 to 0 eV": 0.4, "−0.3 to 0 eV": 0.39, "0 to 0.3 eV": 0.35, "0 to 1.5 eV": 0.24}, "shares_at_the_fermi_level_percent": {"Pt 5d": 7, "the rest": 93}, "states_at_the_fermi_level_per_eV_per_atom_of_its_element": {"Pt 5d": 0.16}}, "structure": {"cell": {"a": 5.243, "c": 4.76}, "sites": [["Mg", "2c", "1/3", "2/3", 0], ["Mg", "3g", 0.3105, 0, 0.5], ["Pt", "1a", 0, 0, 0]], "relaxed_in": "r²SCAN", "starting_structure": "a calculated one from the Alexandria database"}, "ground_state": {"method": "r²SCAN", "program": "our DFT code", "energy_above_hull_meV_per_atom": 83, "magnetic_order": "none"}, "notes_on_the_results": {"notes": ["Within 1.5 eV of the Fermi level the density of states, per eV and atom and averaged over about 0.1 eV, is highest (0.43) at the lower end of that range. Within 1.5 eV of the Fermi level it is lowest (0.12) at +1.35 eV.", "The rest of the states lies in shells that aren't named, such as most elements' outer s, or in no orbital, as between the atoms. At the Fermi level it is so large that the named shells are a poor description. Most metals' empty p shells aren't projected on, so their neighbours' counts and shares take in part of that weight."]}, "run_times": {"this_property": ["Our DFT code, r²SCAN single point with density of states (6 atoms, 8×8×8 k-mesh, 3,150-point k-mesh for the density of states): 43 s on 4 vCPUs (AMD EPYC)."]}}